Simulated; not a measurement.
{"formula": "TaMoCo", "space_group": "Ima2", "property": "optical response and colour of a metal", "method": {"name": "r²SCAN", "program": "dft", "known_error": "In our tests on 21 metals, its reflectance near 633 nm missed the measured one by 4 percentage points in the median, but by 19 to 28 in copper, TiN and AuAl₂, and in an earlier test by 38 in VN."}, "notes": ["The spectrum is that of independent particles, without local fields or spin–orbit coupling. The free electrons' damping isn't calculated, but taken as 0.1 eV. The transitions between bands are smeared by 0.1 eV, and their lifetimes, which would smooth peaks and dips, are left out.", "A reflectance is a flat surface's at normal incidence, and the colour is that of its mirror reflection in daylight. They and ε are means over polarisations. The film is free-standing and has that mean ε, and the sunlight is AM1.5G. The sphere is far smaller than the wavelength, and a value for a range is a mean over photon energy.", "The lowest plasmon is taken as the first energy at which ε₁ rises through zero with an ε₂ under 2, or under 5 if that zero is sharp. The strongest peak of energy loss can lie far higher. Over 8 eV ε₁ often grazes zero, so the plasmon can be many eV wide, and another zero could have counted. Its energy hasn't been tested against measurement.", "The remaining notes are on the crystal's structure and ground state.", "r²SCAN puts the magnetic metals Cr, Fe and Co too low in energy beside many of their compounds, so one that has been made can seem unstable, most of all where that element is among its competing phases."], "structure": {"cell": {"a": 4.855, "b": 5.998, "c": 6.005}, "sites": [["Ta", "4b", 0.25, 0.1589, 0], ["Mo", "4b", 0.25, 0.6609, 0.1809], ["Co", "4a", 0, 0, 0.3419]], "relaxed_in": "r²SCAN", "starting_structure": "a calculated one from the Alexandria database"}, "values": {"unscreened_plasma_energy_of_free_electrons_eV": 3.29, "polarisation_of_plasmon_and_onset": "none, as they are those of the mean ε", "lowest_plasmon_eV": 21.34, "interband_onset_eV": null, "reflectance_percent": {"450 nm": 57, "550 nm": 61, "633 nm": 64, "650 nm": 63}, "permittivity_at_633_nm": {"ε1": 0.1, "ε2": 38}, "interband_ε2": {"0.5 eV": 91, "0.75 eV": 59, "1 eV": 46, "1.25 eV": 42, "1.5 eV": 41, "2 eV": 37, "3 eV": 23, "5 eV": 14}, "colour_CIELAB": {"L*": 83, "a*": 0, "b*": 4, "C*": 4}, "sunlight_absorbed_by_an_opaque_piece_percent": 37, "daylight_through_a_10_nm_film_percent": 13, "width_of_hyperbolic_range_eV": 0.0, "absorption_of_a_small_sphere_in_water_um2_per_um3": {"400 to 700 nm": 9.7, "700 to 1350 nm": 3.1}, "mean_interband_ε2_from_800_to_2500_nm": 52}, "ground_state": {"method": "r²SCAN", "program": "dft", "energy_above_hull_meV_per_atom": 108, "magnetic_order": "none"}, "notes_on_the_results": {"notes": ["The free electrons' plasma energy is 3.29 eV (3.3 along a, 3.2 along b and 3.3 along c). The mean ε₁ first rises through zero at 0.76 eV, but with an ε₂ of 61 that is too damped to count as a plasmon. The lowest zero that is sharp, or has little loss, is the plasmon at 21.34 eV.", "The mean ε₂ of the transitions between bands is already over 1 at 0.3 eV, the lowest energy that is looked at, so no onset is given. A clear window, in which it stays under 1 just above the plasmon, is looked for only where the plasmon lies under 5 eV.", "At 633 nm, by axis, ε is 0.02 + 34i along a, −1.2 + 41i along b and 1.5 + 40i along c. Depending on the polarisation, it reflects 62% along a, 65% along b and 64% along c, a contrast of 3 points.", "The absorption of a small sphere of it in water has no strong, clear peak between 0.5 and 5 eV, but rises to 37 μm² per μm³ by 5 eV. The sphere's plasmon needs ε₁ near −3.5 and a small ε₂.", "From 2.63 eV to 2.97 eV, ε₁ is negative for one polarisation and positive for another, and that is the widest of several such stretches. But to count as hyperbolic it has to be larger in size than ε₂ in both, and no such range is 0.05 eV wide. Within that stretch it comes nearest at 2.88 eV, where ε is 1.2 + 23i along a, −1.5 + 22i along b and −2.1 + 24i along c."]}, "run_times": {"this_property": ["r²SCAN single point with independent-particle optics (6 atoms, 9×9×9 k-mesh, 103 bands, k·p interpolation between the k-points): 81 s on 4 vCPUs (AMD EPYC)."]}}